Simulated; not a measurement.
{"formula": "Ca2Pt2InSn3", "space_group": "Cm", "property": "Bader charges", "method": {"name": "r²SCAN, with Bader's analysis of the density", "program": "our DFT code", "known_error": "In our tests on over 100 crystals, our DFT code's and VASP's mean charges of an element differed by 0.01 e in the median, and by about 0.3 e at most, in perchlorates, where our DFT code's match a calculation with all the electrons."}, "notes": ["Sites are numbered by element in the order of the structure's list, and are given only where an element's atoms differ by 0.05 e or more.", "A Bader charge is not an oxidation state: in a salt it's usually smaller, and in an alloy it also counts how the atoms share the space.", "Our own script averages the atoms' charges, and gives any maximum of the density on a bond between two like atoms of a non-metal or metalloid to those atoms.", "Electrons between the atoms, as in an electride, count as an atom's unless the density has a maximum there.", "The values leave out spin–orbit coupling."], "values": {"mean_charges_e": {"Ca": 1.39, "Pt": -1.54, "In": 0.16, "Sn": 0.04}, "charges_of_unlike_sites_e": {"Sn1": 0.06, "Sn2": 0.07, "Sn3": 0.0}, "mean_basin_volumes_Å3": {"Ca": 14.2, "Pt": 27.1, "In": 23.6, "Sn": 25.3}}, "structure": {"cell": {"a": 10.909, "b": 4.418, "c": 7.559, "beta": 90.59}, "sites": [["Ca", "2a", 0, 0, 0], ["Ca", "2a", 0.14, 0, 0.4993], ["Pt", "2a", 0.278, 0, 0.9963], ["Pt", "2a", 0.8609, 0, 0.506], ["In", "2a", 0.4296, 0, 0.2974], ["Sn", "2a", 0.4295, 0, 0.7024], ["Sn", "2a", 0.7096, 0, 0.7966], ["Sn", "2a", 0.7152, 0, 0.2051]], "relaxed_in": "r²SCAN", "starting_structure": "a calculated one from the Open Quantum Materials Database"}, "ground_state": {"method": "r²SCAN", "program": "our DFT code", "energy_above_hull_meV_per_atom": 1, "magnetic_order": "none"}, "run_times": {"this_property": ["Our DFT code, r²SCAN single point with Bader charges (8 atoms, 540 k-points): 20 s on 16 vCPUs (AMD EPYC)."]}}